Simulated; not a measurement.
{"formula": "CdBi2", "space_group": "Pnnm", "property": "orbital make-up of the electronic states", "method": {"name": "r²SCAN+rVV10, with Löwdin's projections of the states", "program": "our DFT code", "known_error": "In our tests on 61 crystals, our DFT code and VASP agreed within 0.05 eV on a centre and 1 point on a share nine times in ten, but another choice of orbitals often changes a share by 10 to 60% of itself, and typically moves a centre by 0.1 eV, or by 0.3 for an early metal's d and 0.7 for a metal's p."}, "notes": ["Our DFT code projects the states on free atoms' orbitals, made orthogonal by Löwdin's method, and our own script averages over energy, so counts and shares are approximate.", "A shell's centre is the mean energy of the middle 80% of its filled states, over all its element's atoms, and its marks are the means around their 10% and 90% points. Its count includes its share of the bonds, so a formally empty shell has one too.", "In our tests against measurement (in arXiv:1505.05245 and arXiv:2007.11150), r²SCAN put the d states of Zn and Cd 1.6 to 3.2 eV too high.", "Energies are from the Fermi level, and states are counted down to −17 eV. A shell may have gaps between its marks, so its centre is a mean and needn't be a level. Weight in a distant band can pull a mark far out, and the centre too.", "Densities of states are of both spins, and are converged to about 5%, except beside narrow peaks and in dips. Those at the Fermi level are averaged over about 0.1 eV, so beside a steep edge they take in its tail.", "The rest of the states lies in shells that aren't named, such as most elements' outer s, or in no orbital, as between the atoms. Most metals' empty p shells aren't projected on, so their neighbours' counts and shares take in part of that weight.", "These states are calculated without spin–orbit coupling, which would split Bi 6p."], "structure": {"cell": {"a": 7.193, "b": 7.53, "c": 3.378}, "sites": [["Cd", "2a", 0, 0, 0], ["Bi", "4g", 0.1555, 0.3642, 0]], "relaxed_in": "r²SCAN+rVV10", "starting_structure": "a calculated one from the Open Quantum Materials Database"}, "values": {"filled_shells": {"Cd 4d": {"electrons_per_atom": 10.0, "centre_eV": -9.12, "lower_mark_eV": -9.4, "upper_mark_eV": -8.9}, "Bi 6s": {"electrons_per_atom": 1.9, "centre_eV": -10.88, "lower_mark_eV": -12.4, "upper_mark_eV": -6.4}, "Bi 6p": {"electrons_per_atom": 3.5, "centre_eV": -2.49, "lower_mark_eV": -6.2, "upper_mark_eV": -0.6}}, "states_at_the_fermi_level_per_eV_per_atom": 0.47, "mean_states_per_eV_per_atom_in_ranges_from_the_fermi_level": {"−1.5 to 0 eV": 0.55, "−0.3 to 0 eV": 0.44, "0 to 0.3 eV": 0.42, "0 to 1.5 eV": 0.39}, "shares_at_the_fermi_level_percent": {"Bi 6p": 82, "Bi 6s": 5, "Cd 4d": 1, "the rest": 12}, "states_at_the_fermi_level_per_eV_per_atom_of_its_element": {"Cd 4d": 0.018, "Bi 6s": 0.033, "Bi 6p": 0.57}}, "ground_state": {"method": "r²SCAN+rVV10", "program": "our DFT code", "energy_above_hull_meV_per_atom": 77, "magnetic_order": "none"}, "notes_on_the_results": {"notes": ["Within 1.5 eV of the Fermi level the density of states, per eV and atom and averaged over about 0.1 eV, is highest (0.73) at −0.95 eV. Within 1.5 eV of the Fermi level it is lowest (0.26) at +0.75 eV.", "The remaining notes are on the crystal's structure and ground state.", "Another structure of this formula, one built by analogy with a form of CdAs₂, in space group I4_122, lies 10 meV per atom below the crystal."]}, "run_times": {"this_property": ["Our DFT code, r²SCAN+rVV10 single point with density of states (6 atoms, 275 k-points, 1,539-point k-mesh for the density of states): 16 s on 16 vCPUs (AMD EPYC)."]}}